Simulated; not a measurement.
{"formula": "La8FeGa2", "space_group": "C2/m", "property": "orbital make-up of the electronic states", "method": {"name": "r²SCAN, with Löwdin's projections of the states", "program": "our DFT code", "known_error": "In our tests on 61 crystals, our DFT code and VASP agreed within 0.05 eV on a centre and 1 point on a share nine times in ten, but another choice of orbitals often changes a share by 10 to 60% of itself, and typically moves a centre by 0.1 eV, or by 0.3 for an early metal's d and 0.7 for a metal's p."}, "notes": ["Our DFT code projects the states on free atoms' orbitals, made orthogonal by Löwdin's method, and our own script averages over energy, so counts and shares are approximate.", "A shell's centre is the mean energy of the middle 80% of its filled states, over all its element's atoms, and its marks are the means around their 10% and 90% points. Its count includes its share of the bonds, so a formally empty shell has one too.", "Energies are from the Fermi level, and states are counted down to −12 eV, or −17 for La 5d, Ga 4s and Ga 4p. A shell may have gaps between its marks, so its centre is a mean and needn't be a level. Weight in a distant band can pull a mark far out, and the centre too.", "Densities of states are of both spins, and are converged to about 5%, except beside narrow peaks and in dips. Those at the Fermi level are averaged over about 0.1 eV, so beside a steep edge they take in its tail.", "The rest of the states lies in shells that aren't named, such as most elements' outer s, or in no orbital, as between the atoms. Most metals' empty p shells aren't projected on, so their neighbours' counts and shares take in part of that weight.", "The d shell of La is wide enough to take in part of the neighbours' states, so its weight in the filled states and at the Fermi level can be too high.", "The f shell of La is empty in the free atom, so its count is mixed in from other states, and its weight in the filled states and at the Fermi level depends much on the projection.", "The remaining notes are on the crystal's structure and ground state.", "r²SCAN puts the magnetic metals Cr, Fe and Co too low in energy beside many of their compounds, so one that has been made can seem unstable, most of all where that element is among its competing phases.", "r²SCAN can give a metal moments that are too large, or that the real one lacks, and can choose the wrong order."], "caution": "The crystal's structure or ground state is in some doubt; see the notes after the results.", "values": {"filled_shells": {"La 5d": {"electrons_per_atom": 2.3, "centre_eV": -1.26, "lower_mark_eV": -3.5, "upper_mark_eV": -0.3}, "La 4f": {"electrons_per_atom": 0.1, "centre_eV": -0.86, "lower_mark_eV": -2.4, "upper_mark_eV": -0.2}, "Fe 3d": {"electrons_per_atom": 6.7, "centre_eV": -2.1, "lower_mark_eV": -3.0, "upper_mark_eV": -0.4}, "Ga 4s": {"electrons_per_atom": 1.2, "centre_eV": -5.88, "lower_mark_eV": -6.1, "upper_mark_eV": -5.4}, "Ga 4p": {"electrons_per_atom": 2.1, "centre_eV": -1.4, "lower_mark_eV": -2.2, "upper_mark_eV": -0.5}}, "states_at_the_fermi_level_per_eV_per_atom": 0.8, "mean_states_per_eV_per_atom_in_ranges_from_the_fermi_level": {"−1.5 to 0 eV": 1.15, "−0.3 to 0 eV": 0.98, "0 to 0.3 eV": 1.02, "0 to 1.5 eV": 1.42}, "shares_at_the_fermi_level_percent": {"La 5d": 62, "Fe 3d": 16, "La 4f": 8, "Ga 4p": 5, "the rest": 9}, "states_at_the_fermi_level_per_eV_per_atom_of_its_element": {"La 5d": 0.69, "La 4f": 0.087, "Fe 3d": 1.44, "Ga 4s": 0.018, "Ga 4p": 0.2}}, "structure": {"cell": {"a": 20.417, "b": 5.134, "c": 6.994, "beta": 115.13}, "sites": [["La", "4i", 0.0899, 0, 0.7332], ["La", "4i", 0.1587, 0, 0.3594], ["La", "4i", 0.2914, 0, 0.8706], ["La", "4i", 0.4829, 0, 0.759], ["Fe", "2a", 0, 0, 0], ["Ga", "4i", 0.3187, 0, 0.3531]], "relaxed_in": "r²SCAN", "starting_structure": "a calculated one from the Alexandria database"}, "ground_state": {"method": "r²SCAN", "program": "our DFT code", "energy_above_hull_meV_per_atom": 80, "magnetic_order": "antiferromagnetic", "kind_of_order_is_decided_in_this_method": false}, "notes_on_the_results": {"notes": ["Within 1.5 eV of the Fermi level the density of states, per eV and atom and averaged over about 0.1 eV, is highest (2.32) at the upper end of that range. Within 1.5 eV of the Fermi level it is lowest (0.80) at the Fermi level.", "The remaining notes are on the crystal's structure and ground state.", "The magnetic order is undecided, since the lowest states are too close to rank with confidence."]}, "run_times": {"this_property": ["Our DFT code, r²SCAN single point with density of states (22 atoms, 105 k-points, 520-point k-mesh for the density of states, spin-polarised): 4.8 min on 16 vCPUs (AMD EPYC)."]}}